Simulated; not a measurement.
{"formula": "Mg5Au2", "space_group": "C2/c", "property": "Bader charges", "method": {"name": "r²SCAN, with Bader's analysis of the density", "program": "our DFT code", "known_error": "In our tests on over 100 crystals, our DFT code's and VASP's mean charges of an element differed by 0.01 e in the median, and by about 0.3 e at most, in perchlorates, where our DFT code's match a calculation with all the electrons."}, "notes": ["Sites are numbered by element in the order of the structure's list, and are given only where an element's atoms differ by 0.05 e or more.", "A Bader charge is not an oxidation state: in a salt it's usually smaller, and in an alloy it also counts how the atoms share the space.", "Our own script averages the atoms' charges, and gives any maximum of the density on a bond between two like atoms of a non-metal or metalloid to those atoms.", "Electrons between the atoms, as in an electride, count as an atom's unless the density has a maximum there.", "The values leave out spin–orbit coupling."], "structure": {"cell": {"a": 14.058, "b": 5.3, "c": 7.708, "beta": 99.23}, "sites": [["Mg", "4e", 0, 0.1582, 0.25], ["Mg", "8f", 0.0924, 0.341, 0.9291], ["Mg", "8f", 0.2191, 0.1156, 0.3258], ["Au", "8f", 0.1047, 0.1775, 0.5826]], "relaxed_in": "r²SCAN", "starting_structure": "a guess, made by putting other elements into another crystal's structure, and relaxing or resizing it with learned potentials"}, "values": {"mean_charges_e": {"Mg": 1.45, "Au": -3.62}, "charges_of_unlike_sites_e": {"Mg1": 1.48, "Mg2": 1.47, "Mg3": 1.41}, "mean_basin_volumes_Å3": {"Mg": 8.2, "Au": 50.5}}, "ground_state": {"method": "r²SCAN", "program": "our DFT code", "energy_above_hull_meV_per_atom": 24, "magnetic_order": "none"}, "notes_on_the_results": {"notes": ["The remaining notes are on the crystal's structure and ground state.", "Another structure of this formula, one from Alexandria in space group Ibam, lies 11 meV per atom below the crystal."]}, "run_times": {"this_property": ["Our DFT code, r²SCAN single point with Bader charges (14 atoms, 360 k-points): 28 s on 16 vCPUs (Intel Xeon)."]}}